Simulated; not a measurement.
{"formula": "LaMgIrO6", "space_group": "P312", "property": "band gap", "method": {"name": "HSE06, without phonons or spin–orbit coupling", "program": "dft", "known_error": "In our tests HSE06 and r²SCAN disagreed on which magnets are half-metals, as on Co₂MnSi and Co₂FeSi, and we have no test of one spin's gap against measurement."}, "notes": ["HSE06 exaggerates a metal's splitting of the spins, and can make a half-metal of one that really has no such gap, or no moments.", "The calculation keeps the crystal's symmetry, so it could miss a gap that needs orbitals or charges to order, or atoms to pair.", "Spin–orbit coupling, which is left out, can open a gap in a partly filled 4d or 5d shell.", "An atomic sphere holds only a third to three quarters of a 4d or 5d ion's spin.", "The remaining notes are on the crystal's structure and ground state.", "Without a U, r²SCAN can turn an insulating oxide or halide with moments into a metal.", "The magnetic orders were compared without spin–orbit coupling, which is strong on Ir, and can change which is lowest.", "r²SCAN can give a metal moments that are too large, or that the real one lacks, and can choose the wrong order."], "caution": "The crystal's structure or ground state is in some doubt; see the notes after the results.", "structure": {"cell": {"a": 5.208, "c": 5.134}, "sites": [["La", "1a", 0, 0, 0], ["Mg", "1d", "1/3", "2/3", 0.5], ["Ir", "1f", "2/3", "1/3", 0.5], ["O", "6l", 0.3792, 0.0237, 0.7096]], "relaxed_in": "r²SCAN", "starting_structure": "a calculated one from the Alexandria database"}, "values": {"band_gap_eV": 0.0, "gap_of_one_spin_eV": 1.18, "sizes_of_the_largest_moments_within_atomic_spheres_μB": {"Ir": 0.78, "O": 0.12}}, "ground_state": {"method": "r²SCAN", "program": "dft", "energy_above_hull_meV_per_atom": 76, "band_gap_eV": 0.0, "band_gap_with_spin_orbit_eV": 0.0, "magnetic_order": "ferromagnetic"}, "notes_on_the_results": {"notes": ["It is a half-metal in HSE06: the minority spin has a gap of 1.18 eV, with the Fermi level about 0.7 eV above the gap's lower edge.", "In r²SCAN it is a half-metal too.", "The remaining notes are on the crystal's structure and ground state.", "The Ir ions lie on a symmetry axis and, by a rough count from the net moment, may have their d level partly filled. Uniform strains that split it led to no clearly lower state, but no run started from a Jahn–Teller distortion that alternates from ion to ion. So r²SCAN could have missed a gap that needs such a distortion, or an order of the orbitals or charges."]}, "run_times": {"this_property": ["HSE06 single point with band energies, 2 runs (9 atoms, 150 k-points, bands at 8 k-points, spin-polarised): 4.9 to 5.0 min each on 16 vCPUs (AMD EPYC).", "PBEsol+U single point, 6 runs (9 atoms, 3×3×3 k-mesh, spin-polarised): 7 to 11 s each on 4 vCPUs (AMD EPYC), summing to 54 s.", "PBEsol+U search for the lowest filling of the orbitals (9 atoms, 3×3×3 k-mesh, spin-polarised, light settings): 22 s on 4 vCPUs (AMD EPYC).", "Together these used 2.7 vCPU-hours."]}}